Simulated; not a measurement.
{"formula": "Cs2MnI2Cl2", "space_group": "C2/m", "property": "refractive index and optical absorption", "method": {"name": "r²SCAN+U+rVV10 by independent particles, moved to HSE06's gap, without excitons, local fields, phonons or spin–orbit coupling", "program": "dft", "known_error": "We have no test on magnets, and in our tests on 54 other crystals with direct gaps over 1.2 eV, it missed the refractive index measured below the gap by 3% on average."}, "notes": ["In a magnet one shift for all transitions is crude, and those within an ion's own shell, which colour many such crystals, are missing. If p, d or f levels of I form a band edge, spin–orbit coupling mixes them, which can brighten a weak or forbidden transition, though not one that parity forbids, and can shrink the spread between polarisations.", "Spin–orbit coupling, which is left out, narrows the band gap by an estimated 0.06 eV, and may move the onsets by as much.", "The onsets share the error of HSE06's gap. We have no test on such salts of divalent manganese, and in our tests on ten ionic halides without moments, to which it gave 4 to 6 eV, HSE06 was 1.1 to 2.6 eV narrower than the measured band gap.", "The remaining notes are on the crystal's structure and ground state.", "In our tests on five chlorides and bromides, the gap in r²SCAN with a U was up to 1.5 eV too narrow.", "r²SCAN+U+rVV10 can choose the wrong magnetic order, or give one to a crystal that really has none."], "structure": {"cell": {"a": 15.063, "b": 4.588, "c": 8.632, "beta": 117.28}, "sites": [["Cs", "4i", 0.1664, 0, 0.6773], ["Mn", "2a", 0, 0, 0], ["I", "4i", 0.4609, 0, 0.7312], ["Cl", "4i", 0.171, 0, 0.0717]], "relaxed_in": "r²SCAN+U+rVV10 (U = 1.7 eV on Mn)", "starting_structure": "a calculated one from the Alexandria database"}, "values": {"refractive_index_at_long_wavelengths": 1.81, "electronic_permittivity": 3.29, "refractive_index_at_589_nm": 1.86, "refractive_index_at_589_nm_by_polarisation": {"at 3° from a": 1.82, "nearly perpendicular to the ab plane": 1.86, "along b": 1.88}, "birefringence_at_long_wavelengths": 0.045, "birefringence_at_589_nm": 0.055, "abbe_number": 28, "onset_of_direct_absorption_at_1_per_μm_eV": 4.75, "onset_above_band_gap_eV": 0.27, "onset_of_direct_absorption_at_10_per_μm_eV": 5.24, "direct_absorption_at_589_nm_per_μm": 0, "efficiency_of_an_ideal_solar_cell_0.5_μm_thick_by_direct_absorption_percent": 0.0}, "ground_state": {"method": "r²SCAN+U+rVV10", "program": "dft", "energy_above_hull_meV_per_atom": 71, "magnetic_order": "antiferromagnetic"}, "notes_on_the_results": {"notes": ["Every transition is moved up by 0.65 eV, which makes the least direct gap 4.75 eV, as in HSE06. The band gap in HSE06 is 4.48 eV, and without phonons nothing is absorbed between the two.", "The transition across r²SCAN+U+rVV10's least direct gap is weak: its Kane energy 2|p|²/m is 0.24 eV, as a mean over polarisations. The first transition at that point whose mean Kane energy is 1 eV or more lies 1.19 eV higher.", "Some polarisation reaches 1 per μm at 4.75 eV, and at 5.12 eV all of them do, a spread of 0.37 eV. The first polarisation lies nearly perpendicular to the ac plane and the last nearly perpendicular to the bc plane, 83° apart. In between, the strongest absorption falls back to 1.0 per μm, at 4.95 eV.", "Up to 12 eV, the mean ε₂, smoothed by 0.1 eV, has a peak of 4.4 at 6.9 eV."]}, "run_times": {"this_property": ["HSE06 single point with band energies (14 atoms, 12 k-points, bands at 6 k-points, spin-polarised): 45 s on 16 vCPUs (Intel Xeon).", "r²SCAN+U+rVV10 single point with independent-particle optics (14 atoms, 96 k-points, 181 bands, k·p interpolation between the k-points, spin-polarised): 2.9 min on 16 vCPUs (Intel Xeon).", "r²SCAN+U+rVV10 single point with independent-particle optics (14 atoms, 96 k-points, 1 k-point for the optics, 52 empty bands, spin-polarised): 3.3 min on 16 vCPUs (Intel Xeon).", "Together these used 1.8 vCPU-hours."]}}